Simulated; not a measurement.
{"formula": "K2CuAs", "space_group": "Cmcm", "property": "barrier to an ion's migration", "of": {"ion": "Cu", "charge": 1, "mechanism": "vacancy", "path": "the easiest"}, "method": {"name": "r²SCAN+rVV10 in a supercell, on paths from nudged elastic bands in the learned potential PET-MAD", "program": "The DFT code, with UPET 0.3.1 and ASE 3.30 for the paths", "known_error": ""}, "notes": ["The barrier is the least energy, above the lowest form of one isolated vacancy, at which the hops that were found join into an endless path. The energy to make the vacancy, its binding to other defects, and zero-point motion are left out.", "The supercell has 64 atoms and repeats every 12.5 Å, with the crystal's lattice held. The vacancy is made by removing Cu⁺, against a uniform background charge, so no polaron goes with it.", "The potential's own figures and the size corrections come from structures that the learned potential PET-MAD relaxed and DFT didn't. The potential was trained on r²SCAN, and has no notion of charge.", "Each energy has its own size correction, for the strain between the defect and its periodic copies, which the potential finds in a cell of 320 atoms.", "The search follows a limited number of forms and hops, and can miss a lower path.", "Fixed settings of the search for hops, unless a run says otherwise: BFGS relaxes the defect's forms to 0.015 eV/Å or for 150 steps, whichever comes first. Each hop is first relaxed halfway along, in up to 5 of the roomiest ways past the atoms in between. Only hops that may bear on a barrier, and a few more, get a band, by one of those ways. Another way gets one only if its middle lies below that band's top, so a lower way can be missed. A band starts with 5 to 9 images between its ends, and has springs of 1 eV/Å² and the improved tangent. FIRE moves it to 0.3 eV/Å or for 25 steps, and then, with its top image climbing and looser limits for the others, to 0.04 eV/Å or for 80 steps. A band that passes a resting place is split there. A top image that hasn't settled is then moved on its own, by BFGS. A hop is given up if its ends relax to other places, if over 0.12 eV/Å is left on its top image, or if an atom jumps over 2.2 Å between images. In a larger cell BFGS relaxes each form and saddle to 0.01 eV/Å or for 110 steps, with a saddle kept from moving along its unstable mode, or along its band if none is found. It counts as lost there if its fastest atom's distance to one of its 4 nearest neighbours changes by over 0.3 Å. Any band still running 120 minutes into the search is stopped, and so is any relaxation at 180 minutes.", "Fixed settings of the denser bands in PET-MAD: up to 12 hops that still have no saddle, and may decide the easiest path or the barrier that was asked for, get such bands from two starts, and keep the lower. Those have 7 to 35 images between their ends, whatever number the run has set, and springs of 5 eV/Å². FIRE moves them whole for up to 250 steps, and only then do their top images climb, by BFGS. They are given up 220 minutes into the search, and in this potential the search's other two limits on time are 180 minutes longer than usual.", "Fixed settings of DFT's correction of a hop: it takes up to 10 quasi-Newton steps, which start from the potential's force constants and move no atom over 0.2 Å. They end once the next is predicted to change the energy by under 0.02 eV, or 0.06 after the last that is allowed, and that change is added. A saddle whose first forces reach 0.15 eV/Å (rms) is also tested by a step off it, if any step is left.", "The remaining notes are on the crystal's structure and ground state.", "The gap in r²SCAN+rVV10 is typically 20 to 30% too narrow, by our tests."], "caution": "Some of these results are doubtful; see the notes after them.", "structure": {"cell": {"a": 9.944, "b": 7.527, "c": 5.786}, "sites": [["K", "8g", 0.169, 0.3544, 0.25], ["Cu", "4a", 0, 0, 0], ["As", "4c", 0, 0.7589, 0.25]], "relaxed_in": "r²SCAN+rVV10", "starting_structure": "a calculated one from the Materials Project"}, "values": {"barrier_eV": 1.28, "path_crosses_the_crystal": "along c", "hops_calculated_in_DFT": [{"between": "two Cu sites", "length_Å": 2.89, "direction": "along c", "saddle_above_the_lowest_form_eV": 1.28}], "neighbours_of_the_moving_ion": {"at_the_limiting_saddle": "1 As at 2.28 Å, 2 more As at 3.09 Å and 4 K at 3.23 to 3.41 Å", "nearest_other_atom_there": "K at 4.23 Å", "nearest_As_there_had_they_not_moved": "1.88 Å", "nearest_As_when_it_is_on_its_lattice_site": "2 at 2.32 Å"}, "size_correction_in_the_barrier_eV": -0.01, "by_the_learned_potential_alone": {"barrier_eV": 1.16, "energies_along_the_limiting_hop_without_size_correction_eV": [0.01, 0.14, 0.44, 0.88, 1.17, 0.85, 0.39, 0.1, 0.0], "limiting_hop_bows_by_Å": 0.2}}, "ground_state": {"method": "r²SCAN+rVV10", "program": "dft", "energy_above_hull_meV_per_atom": 0, "magnetic_order": "none"}, "notes_on_the_results": {"notes": ["For the vacancy, DFT's energy is that of a structure which the potential relaxed and DFT didn't, since DFT's forces on it were already small.", "On the potential's vacancy and saddle, r²SCAN+rVV10 found forces of 0.04 eV/Å (rms). Relaxing the saddle in r²SCAN+rVV10 moved atoms by up to 0.20 Å. That took 1 step for the saddle.", "Of 2 candidate hops, the potential has a finished band for each. With no correction for the cell's size, it has the limiting hop's top at 1.17 eV. The lowest hop that this calculation left to the potential is one of 6.24 Å along ⟨110⟩, with its top at 2.48 eV.", "Joining hops into one network in all three directions takes 2.76 eV, by a calculation that rests partly on structures which only the potential relaxed. The search tries no hop longer than 6.3 Å, and the 2.76 eV hop is nearly that long, so it may have missed a lower path.", "To the potential this lattice is squeezed, with a mean pressure of 0.6 GPa, which can shift its own values.", "In the supercell the potential has 1.17 eV for the saddle that limits its own easiest path, and on the same structures, with no atom moved, a second potential, PET-OMat, has 1.15 eV."]}, "run_times": {"this_property": ["The learned potential PET-MAD, relaxations and nudged elastic bands for a vacancy's hops, then single points of the smaller cell in PET-OMat (63 atoms, at least 2 paths, minima and saddles relaxed again with 319 atoms): 9.7 min on 16 vCPUs (AMD EPYC).", "The learned potential PET-MAD, finite-difference Hessian to precondition DFT's steps, 2 runs (63 atoms): 56 to 61 s each on 4 vCPUs (AMD EPYC).", "r²SCAN+rVV10 single point, 3 runs (63 atoms, 1 k-point, charged cell): 42 to 47 s each on 4 vCPUs (AMD EPYC), summing to 2.3 min.", "Together these used 2.9 vCPU-hours."]}}